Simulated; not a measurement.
{"formula": "SbS2", "space_group": "P2_1", "property": "refractive index and optical absorption", "method": {"name": "r²SCAN+rVV10 by independent particles, moved to HSE06's gap, without excitons, local fields, phonons or spin–orbit coupling", "program": "dft", "known_error": "In our tests on 54 crystals with direct gaps over 1.2 eV, it missed the refractive index measured below the gap by 3% on average, while Abbe numbers were about a quarter too high, and absorption near the edge was often only half the measured."}, "notes": ["Local fields would lower the index and the absorption most for light polarised perpendicular to its chains. If p, d or f levels of Sb form a band edge, spin–orbit coupling mixes them, which can shrink the spread between polarisations.", "The onsets share the error of HSE06's gap. In our tests on 150 semiconductors to which it gave 1 to 4 eV, HSE06 missed the measured gap by 0.3 eV on average, and was up to about 1 eV too narrow in ionic ones.", "The remaining notes are on the crystal's structure and ground state.", "The gap in r²SCAN+rVV10 is typically 20 to 30% too narrow, by our tests."], "caution": "Some of these results are doubtful; see the notes after them.", "structure": {"cell": {"a": 7.214, "b": 10.329, "c": 8.07, "beta": 106.3}, "sites": [["Sb", "2a", 0.0103, 0, 0.131], ["Sb", "2a", 0.087, 0.0069, 0.6484], ["Sb", "2a", 0.3257, 0.763, 0.4566], ["Sb", "2a", 0.3993, 0.7649, 0.9697], ["S", "2a", 0.0726, 0.7692, 0.628], ["S", "2a", 0.0757, 0.7683, 0.1576], ["S", "2a", 0.2363, 0.4683, 0.1707], ["S", "2a", 0.2517, 0.4816, 0.7022], ["S", "2a", 0.3271, 0.998, 0.9471], ["S", "2a", 0.3293, -0.0002, 0.4702], ["S", "2a", 0.346, 0.2834, 0.1983], ["S", "2a", 0.3624, 0.2969, 0.7269]], "relaxed_in": "r²SCAN+rVV10", "starting_structure": "a guess, made by putting other elements into another crystal's structure, and relaxing or resizing it with learned potentials"}, "values": {"refractive_index_at_long_wavelengths": 3.16, "electronic_permittivity": 9.98, "refractive_index_at_589_nm": 3.82, "refractive_index_at_589_nm_by_polarisation": {"along b": 3.42, "nearly perpendicular to the bc plane": 3.93, "at 7° from c": 4.09}, "birefringence_at_long_wavelengths": 0.268, "birefringence_at_589_nm": 0.674, "abbe_number": null, "onset_of_direct_absorption_at_1_per_μm_eV": 1.84, "onset_above_band_gap_eV": 0.13, "onset_of_direct_absorption_at_10_per_μm_eV": 2.24, "direct_absorption_at_589_nm_per_μm": 7.0, "efficiency_of_an_ideal_solar_cell_0.5_μm_thick_by_direct_absorption_percent": 23.8}, "ground_state": {"method": "r²SCAN+rVV10", "program": "dft", "energy_above_hull_meV_per_atom": 21, "magnetic_order": "none"}, "notes_on_the_results": {"notes": ["Every transition is moved up by 0.50 eV, which makes the least direct gap 1.82 eV, as in HSE06. The band gap in HSE06 is 1.71 eV, and without phonons nothing is absorbed between the two.", "The transition across r²SCAN+rVV10's least direct gap, at Γ, is allowed: its Kane energy 2|p|²/m is 1.04 eV, as a mean over polarisations.", "Some polarisation reaches 1 per μm at 1.82 eV, and at 1.94 eV all of them do, a spread of 0.13 eV. The first polarisation lies along b and the last nearly perpendicular to the bc plane, 90° apart.", "Up to 9 eV, the mean ε₂, smoothed, has a peak of 14 at 3.9 eV.", "Light of 589 nm lies above the direct gap, so the index there is the real part of a complex one, which we haven't tested and which can change fast with the wavelength. The mean index rises by 0.1457 from 656 to 486 nm, for an Abbe number of 19.4, which doesn't count, since the crystal absorbs at or near those wavelengths.", "Sunlight (AM1.5G) offers 22.1 mA/cm² above the band gap of 1.71 eV, of which a film 500 nm thick on a mirror, with no reflection at its front, absorbs 18.4 by direct transitions. With only the radiative loss of a perfect absorber with that gap, a film's efficiency would be 23.8%.", "Spin–orbit coupling, which is left out, narrows the least direct gap by 0.12 eV, and may move the onsets by as much.", "The remaining notes are on the crystal's structure and ground state.", "Another structure of this formula, one built by analogy with a form of BiS₂, in space group C2/m, whose strongest bonds, judged by their lengths, form layers, lies 14 meV per atom below the crystal."]}, "run_times": {"this_property": ["HSE06 single point with band energies (24 atoms, 36 k-points, bands at 6 k-points): 1.7 min on 32 vCPUs (AMD EPYC).", "r²SCAN+rVV10 single point with independent-particle optics, 2 runs (24 atoms, 36 k-points): 30 s (1 k-point for the optics, 36 empty bands) and 5.6 min (106 empty bands) on 16 vCPUs (AMD EPYC).", "Together these used 2.5 vCPU-hours."]}}